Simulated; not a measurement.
{"formula": "ScCu4Sn", "space_group": "F-43m", "property": "electron–phonon coupling and superconductivity", "method": {"name": "An attempt at harmonic phonons and their coupling to the electrons by linear response in r²SCAN, without spin–orbit coupling, and then at the isotropic Eliashberg equations, with an assumed μ* of 0.13, the conventional value (arXiv:cond-mat/9604124), which we take at the phonons' root mean square energy", "program": "dft", "known_error": "In our tests, several metals that have been made had an imaginary phonon in PBEsol, and of the 48 that didn't, three had one in r²SCAN."}, "notes": ["The DFT code relaxed the crystal again in r²SCAN, where its volume is the same. Linear response gave its harmonic phonons and their coupling to the electrons, on a mesh that stands for a supercell 15 Å wide. The electrons' smearing of 0.4 eV, with which the phonons were calculated, can hide a weak charge-density wave. For the sums over the Fermi surface, the phonons and their coupling were interpolated onto a much denser mesh.", "Spin fluctuations are left out, and if they are strong here they would lower the transition, or remove it."], "caution": "Some of these results are doubtful; see the notes after them.", "values": {"electron_phonon_coupling_lambda": null, "superconducting_temperature_K": null}, "structure": {"cell": {"a": 7.041}, "sites": [["Sc", "4a", 0, 0, 0], ["Cu", "16e", 0.6255, 0.6255, 0.6255], ["Sn", "4c", 0.25, 0.25, 0.25]], "relaxed_in": "r²SCAN", "starting_structure": "a calculated one from the Materials Project"}, "ground_state": {"method": "r²SCAN", "program": "dft", "energy_above_hull_meV_per_atom": 98, "magnetic_order": "none"}, "notes_on_the_results": {"notes": ["No value is given. Its phonons are real at the calculated wavevectors but come out imaginary between them, as they do in a crystal that is nearly unstable, or on a mesh that is too coarse. One such is 1.3i meV, which may be a real instability or the interpolation's fault. There were 4 runs, in which the phonons' mesh, the k-points and the Fermi surface's mesh stood for supercells of the following widths. At 12, 37 and 98 Å, some phonons came out imaginary between the calculated wavevectors, and λ was 1.17. At 15, 45 and 110 Å, some phonons came out imaginary between the calculated wavevectors, and λ was 1.27. At 20, 40 and 110 Å, a calculated phonon was imaginary, at 1.2i meV. At 20, 60 and 110 Å, some phonons came out imaginary between the calculated wavevectors. No larger mesh was tried, by our limits on a calculation's memory and time. The last run that gave numbers is the one at 15, 45 and 110 Å.", "The run's numbers follow all the same. They may be far off.", "Coupling: λ = 1.27, with 0.62 states per eV per atom at r²SCAN's Fermi level. The phonons that couple have a logarithmic mean of 6.7 meV and a root mean square of 10.9 meV, so λ⟨ω²⟩ = 149 meV². That product goes inversely as the mass of the atoms that move, so it weighs light atoms most, and compares the strength of scattering only between crystals of like masses. The highest phonon is 37.1 meV.", "Phonons under 5.8 meV give half of λ. By wavevector, the 36% of the zone that couples most strongly gives half. The three lowest of the 18 branches give 69%. By the atoms that move, Sc gives 0.22, Cu gives 0.48 and Sn gives 0.57.", "Transition: the isotropic Eliashberg equations give 6.6 K with an assumed repulsion of μ* = 0.13 at the phonons' root mean square energy, 7.7 K with 0.10 and 5.6 K with 0.16. McMillan's formula gives 6.6 K, and Allen and Dynes's 7.3 K.", "The anisotropic equations, which let the gap vary over the Fermi surface as it can in a clean crystal, and follow the density of states away from the Fermi level, give 7.0 K. At a quarter of that temperature, the middle 90% of the states at the Fermi level have gaps of 0.89 to 1.60 meV, a spread of 59% of their mean.", "The coupling makes the electrons 1 + λ = 2.27 times as heavy, and with that their heat capacity over the temperature is γ = 19.85 mJ/(mol K²) per formula unit. The bands alone give a plasma energy of E = 4.1 eV and a Fermi speed of v = 0.39 × 10⁶ m/s, in the mean over directions. Without defects, the London penetration depth is then ħc√(1 + λ)/E = 73 nm. Mitrović's fit gives a superconducting gap of Δ = 1.16 meV for the isotropic transition, and so a coherence length of ħv/(πΔ(1 + λ)) = 30.7 nm.", "With an eighth of the points on the mesh for the Fermi surface, λ comes out within 1%, and the transition within 0.1 K. The full mesh's density of states is within 3% of the converged one. These numbers are from the run at 15, 45 and 110 Å. The usual correction of the interpolated phonons, from a finer mesh of k-points, couldn't be had, so they are interpolated plainly, which can put λ a fifth or more off."]}, "run_times": {"this_property": ["r²SCAN single point, 2 runs (6 atoms): 5 s (5×5×5 k-mesh) and 10 s (1,024 k-points) on 4 vCPUs (AMD EPYC).", "r²SCAN relaxation (6 atoms, 432 k-points, 2 steps): 8 s on 4 vCPUs (AMD EPYC).", "r²SCAN DFPT electron–phonon coupling with its ground state, Boltzmann resistivity and Eliashberg equations (6 atoms, 432 k-points, 16-point q-mesh, 8,192-point fine k- and q-mesh): 13 min on 16 vCPUs (AMD EPYC).", "r²SCAN DFPT electron–phonon coupling with its ground state, Boltzmann resistivity and Eliashberg equations (6 atoms, 9×9×9 k-mesh, 3×3×3 q-mesh, 22×22×22 fine k- and q-mesh): 3.1 min on 60 vCPUs (Intel Xeon).", "r²SCAN DFPT electron–phonon coupling with its ground state, Boltzmann resistivity and Eliashberg equations, completed despite an imaginary phonon, 2 runs (6 atoms, 4×4×4 q-mesh, 22×22×22 fine k- and q-mesh): 5.1 min (8×8×8 k-mesh) and 8.7 min (12×12×12 k-mesh) on 60 vCPUs (Intel Xeon).", "Together these used 20 vCPU-hours."]}}